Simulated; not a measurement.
{"formula": "C15H16N2O5S", "space_group": "P-1", "property": "electric field gradients and quadrupole couplings", "method": {"name": "r²SCAN+rVV10", "program": "dft", "known_error": "In our tests on 74 crystals, 83 quadrupole couplings of various elements lay typically 10% from the measured ones, and within 25% four times in five, though small ones can be far off."}, "notes": ["The gradients are for atoms at rest. Vzz is the tensor's principal value of largest size. A coupling is the size of eQVzz/h, for the isotope's tabulated quadrupole moment Q (Stone, IAEA, INDC(NDS)-0833, 2021). A site's number counts its element's sites in the structure's order.", "Our tests had no ²H, and no ¹⁴N in a molecule. Where water or a CH₃, NH₃ or NH₄ group turns, a measured coupling is an average, and can be far smaller.", "The remaining notes are on the crystal's structure and ground state.", "In a crystal of molecules, the gap in r²SCAN+rVV10 was typically 35 to 45% narrower than by G₀W₀ in our tests."], "caution": "Some of these results are doubtful; see the notes after them.", "structure": {"cell": {"a": 8.804, "b": 9.389, "c": 9.921, "alpha": 71.24, "beta": 80.05, "gamma": 76.51}, "sites": [["C", "2i", 0.0727, 0.3648, 0.1918], ["C", "2i", 0.1109, 0.0493, 0.316], ["C", "2i", 0.1259, 0.118, 0.6414], ["C", "2i", 0.1319, 0.8932, 0.3897], ["C", "2i", 0.2375, 0.1242, 0.2867], ["C", "2i", 0.2354, 0.8439, 0.9685], ["C", "2i", 0.2813, 0.9712, 0.0013], ["C", "2i", 0.2798, 0.8137, 0.4318], ["C", "2i", 0.2711, 0.5886, 0.297], ["C", "2i", 0.2927, 0.542, 0.4523], ["C", "2i", 0.3161, 0.6159, 0.6567], ["C", "2i", 0.3425, 0.6526, 0.8567], ["C", "2i", 0.3459, 0.4999, 0.9101], ["C", "2i", 0.3851, 0.0451, 0.329], ["C", "2i", 0.4047, 0.8902, 0.4014], ["H", "2i", 0.0022, 0.3608, 0.2946], ["H", "2i", -0.0028, 0.1106, 0.2827], ["H", "2i", 0.0148, 0.3248, 0.1257], ["H", "2i", 0.0889, 0.4816, 0.1358], ["H", "2i", 0.0997, 0.0865, 0.7579], ["H", "2i", 0.1843, 0.0165, 0.6085], ["H", "2i", 0.1765, 0.0498, 0.0264], ["H", "2i", 0.1457, 0.6265, 0.285], ["H", "2i", 0.199, 0.2044, 0.6046], ["H", "2i", 0.3156, 0.4886, 0.2589], ["H", "2i", 0.3545, 0.0296, 0.9088], ["H", "2i", 0.3524, 0.9262, 0.0913], ["H", "2i", 0.3306, 0.6822, 0.2351], ["H", "2i", 0.36, 0.4249, 0.0171], ["H", "2i", 0.4807, 0.1067, 0.3077], ["H", "2i", 0.5169, 0.8263, 0.4377], ["O", "2i", 0.0168, 0.8108, 0.4235], ["O", "2i", 0.1042, 0.8243, 0.972], ["O", "2i", 0.2265, 0.2755, 0.2154], ["O", "2i", 0.3042, 0.4086, 0.5278], ["O", "2i", 0.366, 0.7465, 0.9303], ["N", "2i", 0.2985, 0.6546, 0.512], ["N", "2i", 0.3247, 0.7194, 0.7157], ["S", "2i", 0.3264, 0.431, 0.7735]], "relaxed_in": "r²SCAN+rVV10", "starting_structure": "a measured one from the Crystallography Open Database"}, "values": {"sites": {"C1": {"Vzz_1e21_V_per_m2": 4.66, "asymmetry": 0.05}, "C2": {"Vzz_1e21_V_per_m2": 1.04, "asymmetry": 0.53}, "C3": {"Vzz_1e21_V_per_m2": 4.97, "asymmetry": 0.17}, "C4": {"Vzz_1e21_V_per_m2": -3.24, "asymmetry": 0.14}, "C5": {"Vzz_1e21_V_per_m2": -3.59, "asymmetry": 0.08}, "C6": {"Vzz_1e21_V_per_m2": -4.14, "asymmetry": 0.76}, "C7": {"Vzz_1e21_V_per_m2": 1.19, "asymmetry": 0.78}, "C8": {"Vzz_1e21_V_per_m2": 3.06, "asymmetry": 0.38}, "C9": {"Vzz_1e21_V_per_m2": 1.12, "asymmetry": 0.41}, "C10": {"Vzz_1e21_V_per_m2": 3.45, "asymmetry": 0.83}, "C11": {"Vzz_1e21_V_per_m2": -1.05, "asymmetry": 0.37}, "C12": {"Vzz_1e21_V_per_m2": 2.51, "asymmetry": 0.56}, "C13": {"Vzz_1e21_V_per_m2": -1.63, "asymmetry": 0.64}, "C14": {"Vzz_1e21_V_per_m2": 1.7, "asymmetry": 0.3}, "C15": {"Vzz_1e21_V_per_m2": 3.17, "asymmetry": 0.18}, "H1": {"Vzz_1e21_V_per_m2": 2.69, "asymmetry": 0.08, "isotope": "2H", "quadrupole_coupling_size_MHz": 0.186, "highest_NQR_line_MHz": 0.143}, "H2": {"Vzz_1e21_V_per_m2": 2.89, "asymmetry": 0.12, "isotope": "2H", "quadrupole_coupling_size_MHz": 0.2, "highest_NQR_line_MHz": 0.156}, "H3": {"Vzz_1e21_V_per_m2": 2.61, "asymmetry": 0.08, "isotope": "2H", "quadrupole_coupling_size_MHz": 0.18, "highest_NQR_line_MHz": 0.139}, "H4": {"Vzz_1e21_V_per_m2": 2.76, "asymmetry": 0.09, "isotope": "2H", "quadrupole_coupling_size_MHz": 0.191, "highest_NQR_line_MHz": 0.148}, "H5": {"Vzz_1e21_V_per_m2": 2.68, "asymmetry": 0.1, "isotope": "2H", "quadrupole_coupling_size_MHz": 0.185, "highest_NQR_line_MHz": 0.144}, "H6": {"Vzz_1e21_V_per_m2": 2.64, "asymmetry": 0.09, "isotope": "2H", "quadrupole_coupling_size_MHz": 0.183, "highest_NQR_line_MHz": 0.141}, "H7": {"Vzz_1e21_V_per_m2": 2.76, "asymmetry": 0.03, "isotope": "2H", "quadrupole_coupling_size_MHz": 0.191, "highest_NQR_line_MHz": 0.145}, "H8": {"Vzz_1e21_V_per_m2": 2.78, "asymmetry": 0.02, "isotope": "2H", "quadrupole_coupling_size_MHz": 0.192, "highest_NQR_line_MHz": 0.145}, "H9": {"Vzz_1e21_V_per_m2": 2.69, "asymmetry": 0.1, "isotope": "2H", "quadrupole_coupling_size_MHz": 0.186, "highest_NQR_line_MHz": 0.144}, "H10": {"Vzz_1e21_V_per_m2": 2.77, "asymmetry": 0.04, "isotope": "2H", "quadrupole_coupling_size_MHz": 0.192, "highest_NQR_line_MHz": 0.146}, "H11": {"Vzz_1e21_V_per_m2": 2.77, "asymmetry": 0.03, "isotope": "2H", "quadrupole_coupling_size_MHz": 0.191, "highest_NQR_line_MHz": 0.145}, "H12": {"Vzz_1e21_V_per_m2": 2.77, "asymmetry": 0.04, "isotope": "2H", "quadrupole_coupling_size_MHz": 0.192, "highest_NQR_line_MHz": 0.145}, "H13": {"Vzz_1e21_V_per_m2": 2.87, "asymmetry": 0.04, "isotope": "2H", "quadrupole_coupling_size_MHz": 0.198, "highest_NQR_line_MHz": 0.151}, "H14": {"Vzz_1e21_V_per_m2": 2.9, "asymmetry": 0.08, "isotope": "2H", "quadrupole_coupling_size_MHz": 0.201, "highest_NQR_line_MHz": 0.155}, "H15": {"Vzz_1e21_V_per_m2": 2.84, "asymmetry": 0.08, "isotope": "2H", "quadrupole_coupling_size_MHz": 0.197, "highest_NQR_line_MHz": 0.152}, "H16": {"Vzz_1e21_V_per_m2": 2.81, "asymmetry": 0.06, "isotope": "2H", "quadrupole_coupling_size_MHz": 0.194, "highest_NQR_line_MHz": 0.149}, "O1": {"Vzz_1e21_V_per_m2": 17.4, "asymmetry": 0.71, "isotope": "17O", "quadrupole_coupling_size_MHz": 10.8, "highest_NQR_line_MHz": 2.99}, "O2": {"Vzz_1e21_V_per_m2": -15.3, "asymmetry": 0.13, "isotope": "17O", "quadrupole_coupling_size_MHz": 9.46, "highest_NQR_line_MHz": 2.83}, "O3": {"Vzz_1e21_V_per_m2": 17.3, "asymmetry": 0.73, "isotope": "17O", "quadrupole_coupling_size_MHz": 10.7, "highest_NQR_line_MHz": 2.96}, "O4": {"Vzz_1e21_V_per_m2": -14.5, "asymmetry": 0.12, "isotope": "17O", "quadrupole_coupling_size_MHz": 8.96, "highest_NQR_line_MHz": 2.68}, "O5": {"Vzz_1e21_V_per_m2": 16.4, "asymmetry": 0.58, "isotope": "17O", "quadrupole_coupling_size_MHz": 10.1, "highest_NQR_line_MHz": 2.88}, "N1": {"Vzz_1e21_V_per_m2": -8.4, "asymmetry": 0.21, "Vzz_axis": "at 88° to its shortest bond (to C)", "isotope": "14N", "quadrupole_coupling_size_MHz": 4.15, "highest_NQR_line_MHz": 3.33}, "N2": {"Vzz_1e21_V_per_m2": -7.26, "asymmetry": 0.25, "Vzz_axis": "at 55° to its shortest bond (to C)", "isotope": "14N", "quadrupole_coupling_size_MHz": 3.59, "highest_NQR_line_MHz": 2.92}, "S": {"Vzz_1e21_V_per_m2": 17.8, "asymmetry": 0.61, "isotope": "33S", "quadrupole_coupling_size_MHz": 29.9, "highest_NQR_line_MHz": 15.9}}}, "ground_state": {"method": "r²SCAN+rVV10", "program": "dft", "energy_above_hull_meV_per_atom": 245, "magnetic_order": "none"}, "notes_on_the_results": {"notes": ["By Löwdin's projections, N1's p orbital along the axis of Vzz holds 1.55 electrons, and the two across it 1.18 each on average; N2's p orbital along the axis of Vzz holds 1.56 electrons, and the two across it 1.19 each on average. These counts move charge from anions to cations, so they compare only between sites with like neighbours, and to about 0.03 electron. In our tests such counts followed large changes of a gradient, but not always those of about 10%.", "Where the asymmetry is near 1, Vzz's sign and axis say little.", "The remaining notes are on the crystal's structure and ground state.", "Its volume ends 6% smaller than in the measured structure from which it began. The calculation leaves out thermal and zero-point expansion."]}, "run_times": {"this_property": ["r²SCAN+rVV10 single point with electric field gradients (78 atoms, 60 k-points): 41 s on 16 vCPUs (Intel Xeon).", "r²SCAN+rVV10 single point (78 atoms, 60 k-points): 79 s on 16 vCPUs (Intel Xeon).", "Together these used 32 vCPU-minutes."]}}